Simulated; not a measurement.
{"material": "amorphous Hf₆₈Si₂₁La₁₁ oxide", "nominal_atomic_percent": {"Hf": 23.09, "La": 3.74, "O": 66.04, "Si": 7.13}, "how_its_cells_were_made": "The learned potential PET-MAD-S 1.6 cooled 6 melts of about 100 atoms (starting temperature 4200 to 4500 K) at 93 to 99 K/ps, with its pressure corrected to DFT's, to 45% of their starting temperature, and then to 300 K in a few ps. VASP, in r²SCAN+rVV10 without spin, then relaxed each glass's atoms and volume at 0 K. Springs kept the hot anions from pairing. So fast a quench leaves more disorder than a real glass has, and the composition may really crystallise or unmix.", "cell": "Number 2 of 6. One cell's values scatter about the glass's.", "atoms_in_the_cell": {"Hf": 23, "La": 4, "O": 66, "Si": 7}, "structure": {"method": "A learned potential's quench, last relaxed in r²SCAN+rVV10 by our DFT code.", "cubic_cell_side_angstrom": 10.944, "positions_angstrom": {"Hf": [[4.67, 2.48, 6.05], [7.5, 1.87, 8.85], [2.34, 8.49, 4.63], [2.39, 8.66, 7.9], [6.46, 5.05, 8.11], [9.92, 10.67, 7.75], [10.6, 6.44, 9.84], [2.37, 3.43, 3.78], [1.56, 0.7, 5.29], [9.38, 5.05, 6.61], [2.13, 0.66, 8.51], [3.78, 5.77, 5.66], [10.67, 3.04, 9.62], [8.06, 4.18, 1.07], [4.35, 0.01, 3.69], [5.78, 10.69, 7.37], [0.57, 4.49, 1.39], [1.48, 3.54, 7.0], [10.18, 1.79, 3.18], [4.1, 5.82, 2.17], [2.53, 1.98, 0.87], [8.09, 8.1, 7.83], [2.87, 5.86, 9.56]], "La": [[4.98, 10.72, 0.28], [8.8, 10.15, 0.28], [7.08, 5.05, 4.3], [9.17, 9.55, 4.2]], "O": [[1.85, 9.77, 6.26], [6.64, 6.85, 9.14], [9.8, 0.54, 1.82], [4.41, 9.1, 4.95], [5.63, 1.77, 7.87], [6.98, 9.27, 1.27], [0.81, 5.07, 3.42], [7.34, 3.06, 2.54], [7.01, 0.68, 10.34], [1.27, 2.05, 2.72], [2.36, 10.33, 3.85], [0.55, 7.66, 4.3], [4.81, 4.81, 9.53], [6.76, 8.68, 3.83], [5.62, 4.68, 1.18], [4.09, 7.42, 8.61], [9.37, 9.16, 6.53], [6.2, 2.69, 4.75], [4.65, 9.4, 2.36], [3.16, 6.79, 3.83], [1.55, 2.59, 8.89], [5.29, 4.49, 6.61], [7.58, 6.16, 6.79], [6.28, 9.22, 8.78], [9.53, 1.41, 9.26], [0.89, 2.71, 5.13], [8.38, 1.17, 4.1], [5.53, 6.77, 5.31], [5.17, 0.45, 5.64], [7.81, 0.36, 7.5], [4.3, 4.58, 3.81], [0.62, 2.65, 0.39], [10.62, 4.02, 7.87], [0.46, 5.38, 5.93], [3.1, 6.23, 0.54], [8.63, 3.84, 5.32], [9.44, 8.45, 2.24], [5.71, 6.96, 2.36], [9.09, 9.37, 9.03], [3.01, 3.91, 5.66], [2.71, 7.37, 6.34], [9.58, 6.68, 8.17], [7.95, 3.78, 8.04], [2.63, 0.55, 10.43], [6.85, 3.45, 10.34], [10.83, 6.39, 1.17], [1.4, 7.32, 9.16], [9.79, 3.61, 2.1], [9.52, 4.52, 10.55], [4.9, 8.4, 10.84], [9.13, 7.51, 10.79], [3.4, 1.76, 4.42], [6.66, 8.95, 6.36], [3.65, 0.84, 1.95], [0.9, 9.97, 8.66], [0.43, 1.0, 7.1], [8.26, 5.97, 1.89], [4.28, 2.62, 10.92], [6.1, 0.72, 2.9], [2.65, 5.01, 7.74], [9.4, 6.25, 4.69], [2.88, 1.71, 6.9], [2.6, 4.01, 1.78], [1.06, 4.95, 10.22], [3.77, 10.23, 8.18], [10.76, 0.24, 4.47]], "Si": [[5.29, 3.84, 10.78], [5.44, 7.96, 9.44], [9.36, 7.1, 1.41], [6.02, 8.53, 2.3], [0.08, 6.11, 4.51], [7.0, 1.85, 3.6], [5.81, 8.34, 5.13]]}}, "density": {"method": "The volume that VASP's r²SCAN+rVV10 gave after the learned potential's quench.", "known_error": "It was 4% from the measured density (root mean square) in 45 oxide glasses and dense films.", "g_per_cm3": 7.49}, "thermal_conductivity": {"method": "Calculated by the harmonic theory of Allen and Feldman, in r²SCAN+rVV10 without spin, by our plane-wave PAW DFT code. That relaxed the cell's atoms again at its volume, to 0.003 eV/Å, and found its force constants by perturbation theory, at 500 eV and Γ. They were interpolated to 4×4×4 wavevectors, with the long-ranged forces of the Born charges. A mode's diffusivity sums its couplings to the others by the heat flux, and we gave that sum's delta function a Gaussian's standard deviation of 1.2 meV, which is four spacings of the lower half of the modes. The modes have Bose–Einstein statistics, and the structure is frozen at every temperature. Anharmonicity, the long free paths of sound waves, any electrons' heat and a film's interfaces are left out.", "known_error": "It usually reads low, and it failed its check on films. For about 55 bulk oxide glasses at room temperature, it gave a median 0.8 of the measured value, and 0.65 to 1.1 for eight in ten. About a quarter of those were measured as diffusivities, which we multiplied by our own heat capacities. For 19 oxide and nitride films the median was 0.8 too, but that range was 0.5 to 1.6, and it predicted the changes between one laboratory's films no better than assuming none. In–Zn and In–Ga–Zn oxides read 0.45 to 0.75, and no oxide of Hf or Zr could be checked. Other temperatures are nearly unchecked, and the cold values can be much lower still, as Si₃N₄'s was at 100 K.", "at_300_k_w_per_m_k": 0.746, "along_x_y_and_z_at_300_k_w_per_m_k": [0.691, 0.752, 0.795], "by_temperature_w_per_m_k": {"100 K": 0.383, "150 K": 0.518, "200 K": 0.62, "250 K": 0.693, "300 K": 0.746, "400 K": 0.813, "500 K": 0.851, "600 K": 0.874}}, "dielectric_response": {"method": "Perturbation theory in r²SCAN+rVV10 by our DFT code, on a shifted 2×2×2 mesh, with the ions' part from the harmonic modes at Γ. One soft mode can dominate that part in a cell.", "known_error": "These weren't themselves checked against measurements. In 356 oxide cells both constants were a median 2% above those of a method in VASP, whose static constant erred by about 25% against measured oxides. That one was 1.6 to 1.8 times too high for five of nine films with much La or Zr, and only 0.4 to 0.6 of the four highest measured constants, those of Nb₂O₅, SrTa₂O₆, LaLuO₃ and a bismuth borate.", "electronic_dielectric_constant": 3.85, "static_dielectric_constant": 20.3, "mean_born_charges_e": {"Hf": 4.85, "La": 4.25, "O": -2.32, "Si": 3.48}}, "run_times": ["r²SCAN+rVV10 relaxation, perturbation theory with a field and Allen–Feldman sums in our DFT code (100 atoms): 744 s on 16 vCPUs (AMD EPYC)."]}